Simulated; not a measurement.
{"formula": "C2H18MgN2O12S2", "space_group": "P-1", "property": "effective masses", "method": {"name": "r²SCAN+rVV10 without spin–orbit coupling or phonons, as the bare bands' conductivity masses, averaged over each edge's carriers at 300 K", "program": "The DFT code and BoltzTraP2 26.3.1"}, "notes": ["A carrier's mass is the harmonic mean over directions.", "The distance to the next band is the least at one k-point, among the states within 0.1 eV of the edge.", "A density-of-states mass gives the effective density of states at 300 K, and can lie under the conductivity mass where a band isn't parabolic.", "Values are capped at 50 mₑ. A heavier mass is only rough, and the interpolation's noise can make it far too light.", "Coordinates of k are in the reciprocal axes of the conventional cell.", "The remaining notes are on the crystal's structure and ground state.", "In a crystal of molecules, the gap in r²SCAN+rVV10 was typically 35 to 45% narrower than by G₀W₀ in our tests."], "caution": "Some of these results are doubtful; see the notes after them.", "structure": {"cell": {"a": 6.748, "b": 6.918, "c": 7.157, "alpha": 75.53, "beta": 71.14, "gamma": 79.52}, "sites": [["N", "2i", 0.3133, 0.4935, 0.7592], ["H", "2i", 0.0446, 0.7504, 0.345], ["H", "2i", 0.1723, 0.6252, 0.1824], ["H", "2i", 0.1925, 0.5927, 0.7177], ["H", "2i", 0.2465, 0.9602, 0.6251], ["H", "2i", 0.2497, 0.3762, 0.8732], ["H", "2i", 0.3667, 0.3297, 0.5351], ["H", "2i", 0.403, 0.9492, 0.7447], ["H", "2i", 0.3972, 0.5653, 0.8134], ["H", "2i", 0.4186, 0.6898, 0.3678], ["Mg", "1a", 0, 0, 0], ["C", "2i", 0.4565, 0.4136, 0.5836], ["S", "2i", 0.2078, 0.2177, 0.2521], ["O", "2i", -0.0016, 0.7373, 0.6018], ["O", "2i", 0.0755, 0.7476, 0.2019], ["O", "2i", 0.1708, 0.1747, 0.0724], ["O", "2i", 0.2557, 0.9328, 0.7631], ["O", "2i", 0.3282, 0.3944, 0.1804], ["O", "2i", 0.329, 0.0431, 0.3465]], "relaxed_in": "r²SCAN+rVV10", "starting_structure": "a measured one from the Crystallography Open Database"}, "values": {"electron_mass_mₑ": 0.87, "electron_masses_by_direction_mₑ": {"at 15° from [101]": 0.65, "at 3° from the normal to the ac plane": 0.85, "at 12° from [10−1]": 1.3}, "electron_density_of_states_mass_mₑ": 0.89, "effective_density_of_conduction_states_at_300_K_per_cm3": 2.1e+19, "conduction_bottom_at": "Γ", "distance_to_the_next_conduction_band_eV": 1.63, "hole_mass_mₑ": 24, "hole_masses_by_direction_mₑ": {"at 6° from [110]": 14, "at 9° from [1−10]": 23, "at 8° from the normal to the ab plane": "over 50"}, "hole_density_of_states_mass_mₑ": 16, "effective_density_of_valence_states_at_300_K_per_cm3": 1.6e+21, "valence_top_at": "zone-boundary point k = (0.5, 0.5, 0.5)", "distance_to_the_next_valence_band_eV": 0.02}, "ground_state": {"method": "r²SCAN+rVV10", "program": "dft", "energy_above_hull_meV_per_atom": 41, "magnetic_order": "none"}, "notes_on_the_results": {"notes": ["Holes, whose edge lies at the zone-boundary point k = (0.5, 0.5, 0.5): 13.8 mₑ at 6° from [110], 23.3 at 9° from [1−10] and 120 at 8° from the normal to the ab plane, with a harmonic mean of 24.3. Their density-of-states mass, with all bands and valleys, is 15.9 mₑ. At the edge's own wavevector, the next band lies 0.17 eV lower. Among the states within 0.1 eV of the edge, that vertical distance falls to about 0.02 eV."], "on_the_method": {"known_error": "We have no test on crystals of molecules or on bands as narrow as its holes', whose masses depend strongly on the functional, and whose real carriers often hop as small polarons."}}, "run_times": {"this_property": ["r²SCAN+rVV10 single point with band energies, 5 runs (37 atoms, 36 k-points): from 9 s (bands at 267 k-points) to 24 s (bands at 320 k-points) on 16 vCPUs (AMD EPYC), summing to 74 s.", "BoltzTraP2, band interpolation and Boltzmann transport (37 atoms, 7 bands, 595 irreducible k-points): 12 s on 4 vCPUs (AMD EPYC).", "Together these used 21 vCPU-minutes."]}}